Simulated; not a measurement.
{"material": "ScPtZn", "space_group": "Cmcm (63)", "method": "Plane-wave PAW DFT in our DFT code, on a perfect, fully ordered crystal, which may really be disordered, or stable only at another pressure or temperature. The main method, r²SCAN, relaxed it at 0 K within its space group, and searched its primitive cell for a lower electronic or magnetic state. Its Fermi surface is in r²SCAN, PBEsol, LAK (the meta-GGA of Lebeda, Aschebrock and Kümmel), HSE06 and r²SCAN with spin–orbit coupling, all from that structure and any moments, with no further search. Spin–orbit coupling is left out unless it's named. The interpolated bands were cut into sheets at a row of energies, for a thermal mean at 295 K, and Chambers's formula was summed over the electrons' semiclassical orbits on them, without magnetic breakdown. Except in any section on phonons, the scattering isn't calculated. Every state is assumed to have either the same mean free path λ or the same relaxation time, whose size then cancels from the weak-field Hall coefficient. In r²SCAN with spin–orbit coupling the sheets are the program's coarser ones, since the run with the usual ones failed. The Hall tensors for assumed scattering in r²SCAN with spin–orbit coupling, at 295 K, and any bands' parts of them, come instead from further runs, in which our own code summed the weak-field limit of Chambers's formula over the sheets' triangles, with no orbits. Those sheets were cut at the usual accuracy, though in r²SCAN with spin–orbit coupling without the program's optional refinement.", "definitions": "The Hall tensor R is that of E = (R B) × J, and is negative for electrons. Its mean is a third of its trace. The Hall density is 1/|eR|, from that mean, and counts the carriers only for a single round pocket. ρλ is the resistivity times an equal path, and its mean is that of the mean conductivity. The Hall mobility is the size of the mean R over the mean resistivity, so in an anisotropic metal it mixes directions. It's left out where the anisotropy is extreme, or puts it above the mobility for every choice of axes. The ballistic conductance is per area of the named plane. x lies along a, y in the plane of a and b, and z at right angles to both.", "tests": "Our tests, as shares of a Hall tensor's largest component (or of 0.5e-10 m³/C, if that is more), for assumed scattering: in the main method, finer meshes and sheets moved about 4,000 metals' tensors at 0 K by a median 0.3%, about one in 100 by over 10%, and the worst by 56%. Our own sum over the triangles stands in for the orbits where the usual sheets failed, where ρλ differs over tenfold between directions, or where the tensors at 0 and 295 K lie very far apart. In PBEsol, VASP with BoltzTraP2 repeated 131 cells of up to 8 atoms within a median 2.5% for equal paths and 5% for equal times, though a tenth were over about 20% off, and the worst 73%. The finer settings moved the mean transverse magnetoresistance at 100 T nm by a median 0.3% of itself and up to 20%, where it's over 0.001%. HSE06's k-mesh is twice as coarse as the others', and neither it nor the phonons' meshes were tested.", "lab_check": "Our Hall coefficients missed their lab check, which was fixed beforehand for equal paths. In 15 nonmagnetic compounds at room temperature, two of them silicides and none an aluminide, the main method's differed from the measured ones by a median 59%, with one sign wrong, and 5 of 14 elements' signs were wrong too. For equal times the compounds' differed by 57%, with no sign wrong. With the phonons' own scattering they differed by 39%, with no sign wrong, in the 14 that gave a value. Most of the measurements are of films or were read off figures, and three doubtful ones were left out. Other studies of three of our worst misses, which we looked for only afterwards, differ from those used by up to tenfold and lie nearer to ours, so these figures may overstate our errors up to twofold.", "doubts": ["Some of these results are doubtful; see the notes after them."], "with_the_phonons'_scattering": "Its phonons weren't calculated, so its stability is unchecked too.", "Hall_coefficient_at_295_K_for_assumed_scattering_1e-10_m3_C": {"r²SCAN": {"equal_mean_free_paths": {"field along a": -0.138, "field along b": 0.905, "field along c": -0.095, "mean": 0.224}, "equal_relaxation_times": {"field along a": 0.126, "field along b": 0.691, "field along c": -0.583, "mean": 0.078}}, "PBEsol": {"equal_mean_free_paths": {"field along a": -0.664, "field along b": 0.777, "field along c": -0.581, "mean": -0.156}, "equal_relaxation_times": {"field along a": -0.311, "field along b": 0.657, "field along c": -0.629, "mean": -0.094}}, "LAK": {"equal_mean_free_paths": {"field along a": 0.126, "field along b": 0.776, "field along c": 0.287, "mean": 0.396}, "equal_relaxation_times": {"field along a": 0.356, "field along b": 0.597, "field along c": -0.502, "mean": 0.15}}, "HSE06": {"equal_mean_free_paths": {"field along a": 0.616, "field along b": 0.793, "field along c": 0.51, "mean": 0.64}, "equal_relaxation_times": {"field along a": 0.881, "field along b": 0.45, "field along c": -0.542, "mean": 0.263}}, "r²SCAN with spin–orbit coupling": {"equal_mean_free_paths": {"field along a": -0.508, "field along b": -0.573, "field along c": -1.79, "mean": -0.956}, "equal_relaxation_times": {"field along a": 0.066, "field along b": 0.152, "field along c": -1.68, "mean": -0.488}}}, "its_mean_for_equal_paths": {"sign": "The methods disagree on its sign.", "range_across_methods_1e-10_m3_C": 1.6, "as_percent_of_their_mean_size": 340.0}, "from_that_mean": {"r²SCAN": {"sign": "as of holes", "Hall_density_1e22_per_cm3": 27.9, "Hall_density_per_atom": 4.77, "Hall_mobility_for_each_nm_of_path_cm2_V_s": 0.168}, "PBEsol": {"sign": "as of electrons", "Hall_density_1e22_per_cm3": 40.0, "Hall_density_per_atom": 6.85, "Hall_mobility_for_each_nm_of_path_cm2_V_s": 0.119}, "LAK": {"sign": "as of holes", "Hall_density_1e22_per_cm3": 15.8, "Hall_density_per_atom": 2.69, "Hall_mobility_for_each_nm_of_path_cm2_V_s": 0.298}, "HSE06": {"sign": "as of holes", "Hall_density_1e22_per_cm3": 9.76, "Hall_density_per_atom": 1.67, "Hall_mobility_for_each_nm_of_path_cm2_V_s": 0.483}, "r²SCAN with spin–orbit coupling": {"sign": "as of electrons", "Hall_density_1e22_per_cm3": 6.53, "Hall_density_per_atom": 1.12, "Hall_mobility_for_each_nm_of_path_cm2_V_s": 0.652}}, "by_band_in_r²SCAN_for_equal_paths": {"about": "The bands near the Fermi level, upwards in energy, but for those with next to no part. Two that a screw axis sticks together on a face of the zone count as one.", "bands": [{"percent_of_the_conductivity": 3.1, "part_of_the_mean_Hall_coefficient_1e-10_m3_C": 0.662}, {"percent_of_the_conductivity": 96.2, "part_of_the_mean_Hall_coefficient_1e-10_m3_C": -0.21}, {"percent_of_the_conductivity": 0.7, "part_of_the_mean_Hall_coefficient_1e-10_m3_C": -0.228}]}, "magnetoresistance": {"about": "The rise of the resistivity in a field, in % and to no finer than 0.001, for equal paths. It depends only on the field times the path. A mean is over fields and currents along x, y and z. These values have no lab check.", "transverse_mean": {"r²SCAN": {"100 T nm": 1.4, "1000 T nm": 35.0}, "PBEsol": {"100 T nm": 1.7, "1000 T nm": 37.0}, "LAK": {"100 T nm": 1.4, "1000 T nm": 34.0}, "HSE06": {"100 T nm": 1.2, "1000 T nm": 33.0}, "r²SCAN with spin–orbit coupling": {"100 T nm": 1.3, "1000 T nm": 38.0}}, "longitudinal_mean": {"r²SCAN": {"100 T nm": 0.7, "1000 T nm": 19.0}, "PBEsol": {"100 T nm": 0.73, "1000 T nm": 19.0}, "LAK": {"100 T nm": 0.7, "1000 T nm": 18.0}, "HSE06": {"100 T nm": 0.69, "1000 T nm": 18.0}, "r²SCAN with spin–orbit coupling": {"100 T nm": 0.41, "1000 T nm": 13.0}}, "in_r²SCAN_at_100_T_nm": {"field along x": {"current along x": 0.58, "current along y": 2.4, "current along z": 0.62}, "field along y": {"current along x": 1.0, "current along y": 1.0, "current along z": 0.75}, "field along z": {"current along x": 1.3, "current along y": 2.5, "current along z": 0.48}}}, "Fermi_surface": {"r²SCAN": {"rho_lambda_1e-16_ohm_m2": {"along a": 9.85, "along b": 18.2, "along c": 14.5, "mean": 13.3}, "mean_speed_1e5_m_s": 6.68, "ballistic_conductance_1e15_S_m2": {"(001)": 0.556, "(100)": 0.667, "(010)": 0.441, "(110)": 0.645, "(101)": 0.62, "(011)": 0.514, "(111)": 0.611}}, "PBEsol": {"rho_lambda_1e-16_ohm_m2": {"along a": 9.86, "along b": 17.2, "along c": 14.4, "mean": 13.1}, "mean_speed_1e5_m_s": 6.31, "ballistic_conductance_1e15_S_m2": {"(001)": 0.563, "(100)": 0.673, "(010)": 0.463, "(110)": 0.652, "(101)": 0.623, "(011)": 0.524, "(111)": 0.616}}, "LAK": {"rho_lambda_1e-16_ohm_m2": {"along a": 9.84, "along b": 17.9, "along c": 14.7, "mean": 13.3}, "mean_speed_1e5_m_s": 6.76, "ballistic_conductance_1e15_S_m2": {"(001)": 0.556, "(100)": 0.669, "(010)": 0.444, "(110)": 0.647, "(101)": 0.619, "(011)": 0.514, "(111)": 0.61}}, "HSE06": {"rho_lambda_1e-16_ohm_m2": {"along a": 9.64, "along b": 18.1, "along c": 14.7, "mean": 13.2}, "mean_speed_1e5_m_s": 7.61, "ballistic_conductance_1e15_S_m2": {"(001)": 0.556, "(100)": 0.677, "(010)": 0.437, "(110)": 0.655, "(101)": 0.626, "(011)": 0.514, "(111)": 0.617}}, "r²SCAN with spin–orbit coupling": {"rho_lambda_1e-16_ohm_m2": {"along a": 11.5, "along b": 19.6, "along c": 15.0, "mean": 14.7}, "mean_speed_1e5_m_s": 6.09, "ballistic_conductance_1e15_S_m2": {"(001)": 0.525, "(100)": 0.586, "(010)": 0.409, "(110)": 0.569, "(101)": 0.555, "(011)": 0.489, "(111)": 0.546}}}, "at_0_K": {"Hall_coefficient_1e-10_m3_C": {"r²SCAN": {"equal_mean_free_paths": {"field along a": -0.241, "field along b": 0.924, "field along c": 0.039, "mean": 0.241}, "equal_relaxation_times": {"field along a": 0.156, "field along b": 0.721, "field along c": -0.601, "mean": 0.092}}}, "largest_change_of_a_component_with_finer_meshes_and_sheets_in_r²SCAN": {"equal_mean_free_paths": {"1e-10_m3_C": 0.005, "percent_of_the_largest_component": 0.5}, "equal_relaxation_times": {"1e-10_m3_C": 0.005, "percent_of_the_largest_component": 0.6}}}, "copper_calculated_likewise": {"Hall_coefficient_at_295_K_1e-10_m3_C": {"with_the_phonons'_scattering": {"r²SCAN": -0.399, "PBEsol": -0.389, "RPBE": -0.477}, "equal_mean_free_paths": {"r²SCAN": -0.357, "PBEsol": -0.358, "LAK": -0.35, "HSE06": -0.375}, "equal_relaxation_times": {"r²SCAN": -0.452, "PBEsol": -0.453, "LAK": -0.444, "HSE06": -0.472}}, "transverse_magnetoresistance_at_100_T_nm_percent": {"r²SCAN": 0.027, "PBEsol": 0.027, "LAK": 0.027, "HSE06": 0.028}}, "structure_in_r²SCAN": {"conventional_cell": {"lengths_A": [4.231, 9.2593, 5.2375], "angles_deg": [90.0, 90.0, 90.0]}, "primitive_vectors_A": [[2.1155, -4.6296, 0.0], [2.1155, 4.6296, 0.0], [0.0, 0.0, 5.2375]], "fractional_sites": [["Sc", 0.7101, 0.2899, 0.25], ["Sc", 0.2899, 0.7101, 0.75], ["Pt", 0.4012, 0.5988, 0.25], ["Pt", 0.5988, 0.4012, 0.75], ["Zn", 0.0, 0.0, 0.0], ["Zn", 0.0, 0.0, 0.5]]}, "notes_on_the_results": {"doubts": ["In HSE06 the program warned of a possible lower state, with a gap or unpaired spins, though true metals can get that warning too. None was searched for.", "For a field along at least one axis, the Hall coefficient's sign depends on the scattering.", "In r²SCAN its bands' parts of the mean Hall coefficient for equal paths nearly cancel, so unequal scattering could change even its sign."]}, "run_times": ["r²SCAN relaxation of the crystal, with a search for lower electronic states, in our DFT code (6 atoms): 134 s on 32 vCPUs (AMD EPYC).", "r²SCAN Fermi sheets at 295 K, with their orbits in a magnetic field, in our DFT code (6 atoms): 363 s on 16 vCPUs (Intel Xeon).", "r²SCAN Fermi sheets at 0 K, with their orbits in a magnetic field, in our DFT code, 2 runs (6 atoms): 36 to 144 s each on 16 vCPUs (Intel Xeon).", "PBEsol Fermi sheets at 295 K, with their orbits in a magnetic field, in our DFT code (6 atoms): 462 s on 16 vCPUs (Intel Xeon).", "LAK Fermi sheets at 295 K, with their orbits in a magnetic field, in our DFT code (6 atoms): 235 s on 16 vCPUs (AMD EPYC).", "HSE06 Fermi sheets at 295 K, with their orbits in a magnetic field, in our DFT code (6 atoms): 159 s on 16 vCPUs (AMD EPYC).", "r²SCAN with spin–orbit coupling Fermi sheets at 295 K, with their orbits in a magnetic field, in our DFT code, in which at least one calculation stopped for want of memory: 79 s on 16 vCPUs (AMD EPYC).", "r²SCAN with spin–orbit coupling Fermi sheets at 295 K, with their orbits in a magnetic field, in our DFT code (6 atoms): 76 s on 16 vCPUs (AMD EPYC).", "r²SCAN with spin–orbit coupling Fermi sheets at 295 K, for the sum over their triangles, in our DFT code (6 atoms): 71 s on 16 vCPUs (AMD EPYC)."]}